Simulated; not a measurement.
{"property": "core-level binding energies and their shifts (XPS)", "surface": "bare TiN(100)", "species": "What this step leaves on the surface.", "step": "Dissociative adsorption, on bare TiN(100): BCl₃ dissociates at its bond to Cl", "equation": "BCl₃ → BCl₂* + Cl*", "notation": "A star marks what is bound to the surface.", "molecules": ["BCl₃, boron trichloride"], "structure_from": "r²SCAN+rVV10 in our DFT code relaxed it, after a search with a learned potential. In that functional the step's energy is -2.64 eV, where a negative one is downhill. That doesn't show that the step occurs, and the product may have lower forms.", "series": ["Core levels after a step on several surfaces: BCl₃ dissociates at its bond to Cl, changing the surface", "Core levels after a step on bare TiN(100): MCl₃ dissociates at its bond to Cl, changing the central atom M", "Core levels after a step on bare TiN(100): BL₃ dissociates at its bond to L, changing the ligand L"], "slab": "The slab was cut from the bulk crystal, with 4 atomic layers. The lowest 2 are held at the bulk's places. Here its cell has 52 Ti, 52 N, B and 3 Cl in all, on 1.16 nm², which makes 0.86 of the added species per nm².", "definition": "A binding energy is the energy that takes one electron out of that atom's core shell, with the other electrons relaxed and the nuclei held, as in the main line of an X-ray photoelectron spectrum (XPS). It counts from the Fermi level. For a shift from a gas, the clean face's work function is added. A shift is this line less the other, so that a positive one is a higher binding energy. Its initial-state part is the change in the depth of the shell's Kohn–Sham level without a hole, and its final-state part is the rest, which is negative where the hole is better screened. Satellites, multiplets and vibrations are left out.", "method": "Plane-wave PAW DFT in VASP 6.6.1, in r²SCAN, RPBE and PBEsol, all on that one structure, with a cutoff of 450 eV, real-space projectors, Gaussian smearing of 0.15 eV, a Γ-centred 3×3 mesh, and the Coulomb kernel cut off across the vacuum. The PAW files are Ti_sv, N_GW, B and Cl_GW. Each energy is the difference of two self-consistent total energies, with and without the hole (ΔSCF). The hole is spherical and has no spin, and the rest of the core is frozen. The runs have no spin. The electron goes to the Fermi level. Our own classical correction, for a charge and its mirror image with the calculated dipole, takes out the repulsion of the hole's periodic images. Charges are Bader's, from critic2, and count the hole's own. They're only a rough guide to a shift, since a hole makes its atom's basin swell, and the border between two atoms of one element moves easily. So a species' gain of Bader electrons overstates what the hole draws from the slab, most of all where its atom is bonded to the surface. A bond here is a distance within about 0.4 Å of the sum of two covalent radii.", "scale": "The calculation gives only differences, so each functional is made to match one measured line of each element, which no shift depends on: B 1s at 199.98 eV in BCl3 gas (as given by Beach, 1985); Cl 2p3/2 at 207.39 eV in HCl gas (as given by Beach, 1985); Ti 2p3/2 at 453.8 eV from the Fermi level in titanium (as given by the X-Ray Data Booklet); N 1s at 405.52 eV in NH3 gas (as given by Jana and Herbert, 2023).", "known_errors": "Our lab check was on faces of metals, clean and with atoms or small molecules. r²SCAN missed 19 measured shifts of the substrate's own top atoms by 0.07 eV on average, or 20% of their mean size (RPBE by 0.06 eV and PBEsol by 0.06 eV), and by 0.1 at most, and had the right sign in 15 of the 15 of 0.2 eV or more. It missed 34 binding energies by 0.20 eV on average, or 0.05% (RPBE by 0.26 eV and PBEsol by 0.27 eV), and by 0.7 at most. In a change of those from one species or surface to another it missed by 0.29 eV, or 23% of the changes' mean size. That met our own marks. It had no case like this one, with such a species on this sort of substrate, so these values' errors may be larger. The scale of Ti is set in a metallic crystal, and carries over to other materials less well. On such scales r²SCAN's binding energies of gases were off from measurements by -0.1 to +0.1 eV for Sn, -1.2 to -0.3 eV for Ti, -1.1 to -0.3 eV for Cr, +0.3 to +0.4 eV for Fe and +0.2 to +0.9 eV for Co (at most 0.3%), and no other element was tested. A distance between such a line and another element's has that error too, and shifts between like compounds should be surer. On the molecules by which we chose the PAW files, r²SCAN's shifts differed on average from those of all-electron PySCF, whose whole core relaxes, by 0.10 eV for B (3%; 5 molecules; 0.12 eV in the final-state part alone), 0.09 eV for Cl (3%; 7 molecules; 0.03 eV in the final-state part alone), 0.09 eV for Ti (3%; 3 molecules; 0.10 eV in the final-state part alone) and 0.04 eV for N (1%; 8 molecules; 0.02 eV in the final-state part alone). In tests on Al, Cu or Ru, a line moved by 0.02 eV on average and 0.07 at most with the holes twice as far apart, at the same coverage (6 holes, in PBEsol); by 0.01 eV on average and 0.02 at most with a finer k-mesh (6 holes, in PBEsol); by 0.04 eV on average and 0.14 at most with a cutoff of 600 eV and exact projectors (6 holes, in r²SCAN). At the top of a tall species the holes' distance moved one by 0.11 eV. No thicker slab of a metal was tested. No shift of a surface species from a free molecule was checked against measurements, and such a one also has the error of the face's vacuum level. The lines are for this coverage, and include the field of the species in the other cells. In three PBEsol tests outside metals, a quarter of the coverage moved a line by 0.14 to 0.37 eV, or 14 to 27% of the species' change to the vacuum level. A line also depends on its structure: bonds 0.02 Å shorter moved one molecule's Hf 4f by 0.22 eV.", "substrate": {"about": "Its own lines are of a hole in a supercell of 128 atoms of the bulk crystal, at the slab's calculated lattice. The scales' crystals have lattices of their own, so even a pure metal's line can differ a little from the one that sets its scale.", "binding_energy_eV": {"Ti 2p3/2": {"r²SCAN": 454.73, "RPBE": 454.75, "PBEsol": 454.76}, "N 1s": {"r²SCAN": 397.22, "RPBE": 397.22, "PBEsol": 397.43}}, "clean_face's_work_function_eV": {"r²SCAN": 2.71, "RPBE": 2.63, "PBEsol": 2.91}, "work_function_with_the_species_in_r²SCAN_eV": 4.2}, "lines": [{"line": "B 1s", "atom": "B1", "which_is": "B in BCl2, bonded to 2 Cl, and to N and Ti of the surface", "atoms_like_it_with_itself": 1, "bond_lengths_ang": {"Cl": [1.89, 1.9], "surface N": [1.47], "surface Ti": [2.28]}, "height_over_the_clean_face's_outermost_heavy_atom_ang": 1.4, "binding_energy_eV": {"r²SCAN": 190.45, "RPBE": 190.71, "PBEsol": 190.7}, "shifts": [{"from": "free BCl3's B bonded to 3 Cl", "eV": {"r²SCAN": -6.82, "RPBE": -6.64, "PBEsol": -6.38}, "initial-state_part_in_r²SCAN_eV": -3.35, "final-state_part_in_r²SCAN_eV": -3.47}], "in_r²SCAN": {"bader_charge_without_and_with_the_hole_e": [1.41, 0.35], "species'_gain_of_bader_electrons_with_the_hole": 1.31, "correction_for_the_hole's_images_already_included_eV": 0.0}}, {"line": "Cl 2p3/2", "atom": "Cl2", "which_is": "Cl, bonded to Ti of the surface", "atoms_like_it_with_itself": 1, "bond_lengths_ang": {"surface Ti": [2.33]}, "height_over_the_clean_face's_outermost_heavy_atom_ang": 2.4, "binding_energy_eV": {"r²SCAN": 198.03, "RPBE": 198.02, "PBEsol": 197.99}, "shifts": [{"from": "free BCl3's Cl bonded to B", "eV": {"r²SCAN": -6.14, "RPBE": -6.13, "PBEsol": -5.97}, "initial-state_part_in_r²SCAN_eV": -3.42, "final-state_part_in_r²SCAN_eV": -2.72}], "in_r²SCAN": {"bader_charge_without_and_with_the_hole_e": [-0.68, -0.01], "species'_gain_of_bader_electrons_with_the_hole": 0.41, "correction_for_the_hole's_images_already_included_eV": -0.06}}, {"line": "Cl 2p3/2", "atom": "Cl3", "which_is": "Cl in BCl2, bonded to B, and to Ti of the surface", "atoms_like_it_with_itself": 2, "bond_lengths_ang": {"B": [1.89], "surface Ti": [2.6]}, "height_over_the_clean_face's_outermost_heavy_atom_ang": 2.4, "binding_energy_eV": {"r²SCAN": 199.73, "RPBE": 199.69, "PBEsol": 199.7}, "shifts": [{"from": "free BCl3's Cl bonded to B", "eV": {"r²SCAN": -4.44, "RPBE": -4.46, "PBEsol": -4.26}, "initial-state_part_in_r²SCAN_eV": -1.7, "final-state_part_in_r²SCAN_eV": -2.74}], "in_r²SCAN": {"bader_charge_without_and_with_the_hole_e": [-0.71, -0.06], "species'_gain_of_bader_electrons_with_the_hole": 0.61, "correction_for_the_hole's_images_already_included_eV": -0.03}}, {"line": "Ti 2p3/2", "atom": "Ti4", "which_is": "surface Ti bonded to 5 N, and to B of the species", "atoms_like_it_with_itself": 1, "bond_lengths_ang": {"N": [2.04, 2.07, 2.12, 2.14, 2.22], "species B": [2.28]}, "height_over_the_clean_face's_outermost_heavy_atom_ang": -0.1, "binding_energy_eV": {"r²SCAN": 454.68, "RPBE": 454.66, "PBEsol": 454.64}, "shifts": [{"from": "the substrate's own line", "eV": {"r²SCAN": -0.05, "RPBE": -0.09, "PBEsol": -0.12}, "initial-state_part_in_r²SCAN_eV": -0.22, "final-state_part_in_r²SCAN_eV": 0.17}], "in_r²SCAN": {"bader_charge_without_and_with_the_hole_e": [1.74, 1.38], "correction_for_the_hole's_images_already_included_eV": 0.0}}, {"line": "N 1s", "atom": "N5", "which_is": "surface N bonded to 5 Ti, and to B of the species", "atoms_like_it_with_itself": 1, "bond_lengths_ang": {"Ti": [2.12, 2.21, 2.22, 2.24, 2.24], "species B": [1.47]}, "height_over_the_clean_face's_outermost_heavy_atom_ang": 0.0, "binding_energy_eV": {"r²SCAN": 397.52, "RPBE": 397.51, "PBEsol": 397.73}, "shifts": [{"from": "the substrate's own line", "eV": {"r²SCAN": 0.3, "RPBE": 0.29, "PBEsol": 0.29}, "initial-state_part_in_r²SCAN_eV": 0.04, "final-state_part_in_r²SCAN_eV": 0.26}], "in_r²SCAN": {"bader_charge_without_and_with_the_hole_e": [-2.01, -1.63], "correction_for_the_hole's_images_already_included_eV": 0.0}}, {"line": "Ti 2p3/2", "atom": "Ti6", "which_is": "surface Ti bonded to 5 N, and to Cl of the species", "atoms_like_it_with_itself": 2, "bond_lengths_ang": {"N": [2.01, 2.05, 2.12, 2.14, 2.24], "species Cl": [2.6]}, "height_over_the_clean_face's_outermost_heavy_atom_ang": -0.1, "binding_energy_eV": {"r²SCAN": 454.81, "RPBE": 454.81, "PBEsol": 454.8}, "shifts": [{"from": "the substrate's own line", "eV": {"r²SCAN": 0.08, "RPBE": 0.05, "PBEsol": 0.05}, "initial-state_part_in_r²SCAN_eV": 0.18, "final-state_part_in_r²SCAN_eV": -0.1}], "in_r²SCAN": {"bader_charge_without_and_with_the_hole_e": [1.84, 1.46], "correction_for_the_hole's_images_already_included_eV": 0.0}}, {"line": "Ti 2p3/2", "atom": "Ti7", "which_is": "surface Ti bonded to 5 N, and to Cl of the species", "atoms_like_it_with_itself": 1, "bond_lengths_ang": {"N": [2.11, 2.12, 2.13, 2.15, 2.21], "species Cl": [2.33]}, "height_over_the_clean_face's_outermost_heavy_atom_ang": 0.1, "binding_energy_eV": {"r²SCAN": 455.26, "RPBE": 455.2, "PBEsol": 455.19}, "shifts": [{"from": "the substrate's own line", "eV": {"r²SCAN": 0.54, "RPBE": 0.45, "PBEsol": 0.44}, "initial-state_part_in_r²SCAN_eV": 0.61, "final-state_part_in_r²SCAN_eV": -0.07}], "in_r²SCAN": {"bader_charge_without_and_with_the_hole_e": [1.93, 1.55], "correction_for_the_hole's_images_already_included_eV": 0.0}}], "agreement_of_the_functionals": {"shifts_whose_sign_they_agree_on": 5, "shifts_whose_sign_they_disagree_on": 0, "other_shifts_within_0.1_eV_of_zero_in_one_or_more": 2, "their_mean_span": "0.15 eV, or 6% of the shifts' mean size"}, "clean_face's_top_atoms'_binding_energies_in_r²SCAN_eV": ["N bonded to 5 Ti, 0.0 Å deep: 396.83", "Ti bonded to 5 N, 0.2 Å deep: 454.80", "N bonded to 6 Ti, 2.2 Å deep: 397.44", "Ti bonded to 6 N, 2.2 Å deep: 454.55"], "structure": {"about": "In Å, with z along the outward normal. The atoms with lines are numbered, and the rest of the species and the slab's nearest atoms follow.", "cell_ang": [[10.77, 0.0, 0.0], [0.0, 10.77, 0.0], [0.0, 0.0, 19.0]], "atoms": ["B1 0.00 0.00 0.00", "Cl2 -3.01 4.20 1.00", "Cl3 -1.60 0.12 1.00", "Ti4 0.34 -1.71 -1.48", "N5 -0.09 0.47 -1.39", "Ti6 2.11 0.90 -1.51", "Ti7 -3.01 4.19 -1.33", "Cl 1.45 0.70 1.00", "N 4.07 1.30 -1.41", "N 0.75 -3.70 -1.42", "N 1.98 0.87 -3.56", "N 0.33 -1.61 -3.55", "N -5.07 3.78 -1.47", "Ti -0.08 0.43 -3.51", "N 1.57 2.96 -1.44", "N -1.76 -2.05 -1.46", "N -2.57 2.12 -1.48", "N -3.41 6.27 -1.47", "N 2.42 -1.21 -1.47", "N -0.90 4.61 -1.46", "N -2.98 4.19 -3.54", "Ti -0.52 2.63 -1.56", "Ti -2.28 0.03 -1.51", "Ti 4.04 1.29 -3.58", "Ti 3.64 3.38 -1.58", "Ti 0.74 -3.68 -3.60", "Ti 1.56 2.93 -3.57", "Ti 4.50 -0.80 -1.57", "Ti 2.38 -1.19 -3.58", "Ti -1.34 -4.13 -1.57", "Ti 2.83 -3.28 -1.57", "Ti -1.73 -2.01 -3.58"]}, "run_times": ["the ground state of a slab in VASP, in PBEsol and then RPBE and then r²SCAN (108 atoms): 1,861 s on 16 vCPUs (AMD EPYC).", "a core hole of a slab in VASP, in PBEsol and then RPBE and then r²SCAN, 7 runs (108 atoms): 2,565 to 3,799 s each on 16 vCPUs (AMD EPYC, Intel Xeon)."]}